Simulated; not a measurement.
{"formula": "Ag5Au4Sn", "space_group": "P-1", "property": "Bader charges", "method": {"name": "r²SCAN, with Bader's analysis of the density", "program": "our DFT code", "known_error": "In our tests on over 100 crystals, our DFT code's and VASP's mean charges of an element differed by 0.01 e in the median, and by about 0.3 e at most, in perchlorates, where our DFT code's match a calculation with all the electrons."}, "notes": ["Sites are numbered by element in the order of the structure's list, and are given only where an element's atoms differ by 0.05 e or more.", "A Bader charge is not an oxidation state: in a salt it's usually smaller, and in an alloy it also counts how the atoms share the space.", "Our own script averages the atoms' charges, and gives any maximum of the density on a bond between two like atoms of a non-metal or metalloid to those atoms.", "Electrons between the atoms, as in an electride, count as an atom's unless the density has a maximum there.", "The values leave out spin–orbit coupling."], "values": {"mean_charges_e": {"Ag": 0.14, "Au": -0.34, "Sn": 0.64}, "charges_of_unlike_sites_e": {"Ag1": 0.07, "Ag2": 0.17, "Ag3": 0.15, "Au1": -0.31, "Au2": -0.36}, "mean_basin_volumes_Å3": {"Ag": 16.4, "Au": 19.8, "Sn": 18.0}}, "structure": {"cell": {"a": 5.037, "b": 5.89, "c": 6.592, "alpha": 76.32, "beta": 75.1, "gamma": 74.74}, "sites": [["Ag", "1a", 0, 0, 0], ["Ag", "2i", 0.2046, 0.2958, 0.5957], ["Ag", "2i", 0.4038, 0.0965, 0.2024], ["Au", "2i", 0.1985, 0.8012, 0.599], ["Au", "2i", 0.3946, 0.606, 0.203], ["Sn", "1c", 0, 0.5, 0]], "relaxed_in": "r²SCAN", "starting_structure": "a calculated one from the Alexandria database"}, "ground_state": {"method": "r²SCAN", "program": "our DFT code", "energy_above_hull_meV_per_atom": 30, "magnetic_order": "none"}, "run_times": {"this_property": ["Our DFT code, r²SCAN single point with Bader charges (10 atoms, 560 k-points): 31 s on 16 vCPUs (AMD EPYC)."]}}